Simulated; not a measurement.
{"formula": "CeTe2", "space_group": "P4/nmm", "property": "a calculation that gave no result", "of": {"calculation": "small strains"}, "method": {"name": "small strains, for the crystal as relaxed in r²SCAN+rVV10", "program": "The DFT code for the ground state"}, "notes": ["The remaining notes are on the crystal's structure and ground state.", "r²SCAN leaves the 4f electron of trivalent Ce at the Fermi level, which can make an insulator a metal. A partly filled 4f shell has several states in r²SCAN, and a calculation can end in one that is up to 0.1 eV per atom above the lowest.", "r²SCAN+rVV10 can give a metal moments that are too large, or that the real one lacks, and can choose the wrong order."], "caution": "The crystal's structure or ground state is in some doubt; see the notes after the results.", "structure": {"origin_choice": 2, "cell": {"a": 4.512, "c": 9.147}, "sites": [["Ce", "2c", 0.25, 0.25, 0.2732], ["Te", "2a", 0.75, 0.25, 0], ["Te", "2c", 0.25, 0.25, 0.6331]], "relaxed_in": "r²SCAN+rVV10", "starting_structure": "a calculated one from the Materials Project"}, "ground_state": {"method": "r²SCAN+rVV10", "program": "dft", "energy_above_hull_meV_per_atom": 6, "magnetic_order": "antiferromagnetic", "kind_of_order_is_decided_in_this_method": false}, "notes_on_the_results": {"notes": ["A strained cell's electrons did not reach self-consistency.", "The remaining notes are on the crystal's structure and ground state.", "The magnetic order is undecided, since the lowest states are too close to rank with confidence.", "A distortion to a lower symmetry strains the crystal by up to 0.8%, which is averaged out in the structure that is given."]}, "run_times": {"this_calculation": ["r²SCAN+rVV10 relaxation in a fixed cell for the elastic constants, with its SCF unconverged, 10 runs (12 atoms, 770 k-points, spin-polarised): 25 to 71 min each on 16 vCPUs, summing to 7.3 h.", "r²SCAN+rVV10 relaxation in a fixed cell for the elastic constants (12 atoms, 770 k-points, spin-polarised, 3 steps): 33 min on 16 vCPUs (Intel Xeon).", "Together these used 125 vCPU-hours."]}}